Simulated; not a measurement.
{"formula": "Fe4MoC16O20N4H20", "space_group": "I-42m", "property": "a calculation that gave no result", "of": {"calculation": "magnetocrystalline anisotropy", "settings": {"functional": "r2SCAN", "self-consistent": false}}, "method": {"name": "magnetocrystalline anisotropy, for the crystal as relaxed in r²SCAN+rVV10", "program": "dft"}, "notes": ["The remaining notes are on the crystal's structure and ground state.", "Without a U, the gap in r²SCAN+rVV10 of a compound with moments on an open d shell can be several times too narrow.", "r²SCAN+rVV10 can choose the wrong magnetic order, or give one to a crystal that really has none."], "caution": "The crystal's structure or ground state is in some doubt; see the notes after the results.", "structure": {"cell": {"a": 9.733, "c": 13.739}, "sites": [["N", "8i", 0.2513, 0.2513, 0.3395], ["H", "8i", 0.1761, 0.1761, 0.8267], ["H", "16j", 0.0765, 0.3584, 0.8903], ["H", "16j", 0.1211, 0.2783, 0.4631], ["Fe", "8i", 0.1945, 0.1945, 0.1866], ["Mo", "2a", 0, 0, 0], ["C", "16j", 0.0001, 0.2808, 0.6671], ["C", "16j", 0.1314, 0.3117, 0.3876], ["O", "8i", 0.1057, 0.1057, 0.074], ["O", "16j", 0.0075, 0.221, 0.2518], ["O", "16j", 0.1113, 0.3195, 0.6288]], "relaxed_in": "r²SCAN+rVV10", "starting_structure": "a measured one from the Crystallography Open Database"}, "ground_state": {"method": "r²SCAN+rVV10", "program": "dft", "energy_above_hull_meV_per_atom": 147, "magnetic_order": "antiferromagnetic"}, "notes_on_the_results": {"notes": ["The anisotropy is not settled, since the spins' response to spin–orbit coupling comes out unstable. An unstable response may be the method's fault, or the calculated collinear order may be no minimum.", "The remaining notes are on the crystal's structure and ground state.", "In its magnetic order, a distortion strains the crystal by up to 0.3% and shifts atoms by up to 0.09 Å, which is averaged out in the structure that is given."]}, "run_times": {"this_calculation": ["r²SCAN single point with force-theorem magnetic anisotropy, stopped by an error, 3 runs (65 atoms, 3×3×3 k-mesh, spin-polarised): 4.4 to 7.4 min each on 16 vCPUs (AMD EPYC), summing to 16 min."]}}